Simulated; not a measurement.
{"formula": "Gd(SH)S", "space_group": "P2_1/m", "property": "magnetic ground state among collinear orders", "method": {"name": "r²SCAN", "program": "dft", "known_error": "On compounds whose moments are Gd's in our tests, it told rightly whether a magnet has a net moment or is an antiferromagnet in 74 of 88, and gave a net moment to 14 of the 68 antiferromagnets. Its competing phases and elements may have used any of our builds. Put on one zero, their energies agreed within 0.13 meV per atom in nine of ten, but about one magnetic run in fifty ended in another state."}, "notes": ["The moments are spins alone, and a site's is that within a sphere whose radius is about 0.4 of its atom's shortest bond.", "The gap in r²SCAN is typically 20 to 30% too narrow, by our tests."], "caution": "Some of these results are doubtful; see the notes after them.", "values": {"magnetic_order": "antiferromagnetic", "kind_of_order_is_decided_in_this_method": true, "net_moment_μB_per_formula_unit": 0.0, "site_moments_μB": {"Gd": [6.97, -6.97]}, "list_of_orders": [{"order": "the ground state's order (spins opposed in 2/3 of the Gd–Gd pairs at 4.25 Å, half at 4.87 Å, all at 5.42 Å and all at 7.28 Å)", "energy_meV_per_magnetic_atom": -2.3}, {"order": "spins opposed in 2/3 of the Gd–Gd pairs at 4.25 Å, half at 4.87 Å, all at 5.42 Å and none at 7.28 Å", "energy_meV_per_magnetic_atom": -2.3}, {"order": "spins opposed in 1/3 of the Gd–Gd pairs at 4.25 Å, none at 4.87 Å, all at 5.42 Å and none at 7.28 Å", "energy_meV_per_magnetic_atom": -2.1}, {"order": "spins opposed in 2/3 of the Gd–Gd pairs at 4.25 Å, none at 4.87 Å, none at 5.42 Å and all at 7.28 Å", "energy_meV_per_magnetic_atom": -2.1}, {"order": "parallel spins", "energy_meV_per_magnetic_atom": 0}]}, "structure": {"cell": {"a": 5.419, "b": 4.239, "c": 7.278, "beta": 109.23}, "sites": [["Gd", "2e", 0.1698, 0.25, 0.3178], ["H", "2e", 0.506, 0.25, 0.9236], ["S", "2e", 0.7218, 0.25, 0.4265], ["S", "2e", 0.7597, 0.25, 0.9392]], "relaxed_in": "r²SCAN", "starting_structure": "a calculated one, made by putting other elements into a structure from the Materials Project or the Crystallography Open Database and relaxing it with the learned potential PET-OMat"}, "ground_state": {"method": "r²SCAN", "program": "dft", "energy_above_hull_meV_per_atom": 0}, "notes_on_the_results": {"notes": ["By their coarse meshes of k-points, the list's energies can be several meV off.", "Spins are opposed in 2/3 of the Gd–Gd pairs at 4.25 Å and in half at 4.87 Å. The spins form (111) layers 1.4 Å apart, two up and two down. The pairs that S bridges at over 140° are Gd–S–Gd at 5.42 Å (149°), all opposed.", "This is the lowest state found from 12 collinear starts. The list's distances and energies, per Gd, are from rougher runs with fewer k-points, on the structure relaxed from parallel spins. With the full k-points, and relaxed only where that promised a gain, this state lies 2.3 meV per Gd below parallel spins. Relaxing this order promised next to no gain, so its structure is the one to which the parallel start relaxed. The list leaves out further states, from −1.7 up."]}}